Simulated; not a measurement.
{"kind": "a ferroelectric domain wall in a random alloy", "material": "Al₀.₉₂₆Sc₀.₀₃₇B₀.₀₃₇N", "phase": "wurtzite (P6₃mc), whose non-polar parent has flat hexagonal layers. That phase is assumed, and needn't be the stable one, nor switch in practice", "condition": "on its own relaxed lattice", "wall": "180° wall on (10-10), the zigzag inversion boundary IDB*", "method": "Plane-wave PAW DFT at 0 K, with no applied field and no zero-point energy, in the DFT code, whose builds are named with the runs below. The main method is r²SCAN+rVV10, on whose forces the structures were relaxed. The periodic cell has 216 sites and two walls, and is 24 Å long. It holds one random arrangement (number 1), with the guests spread evenly over the planes, and its lattice is the single domain's, relaxed in the host's shape. The wall's energy is the mean of four walls, from two cells in which the domains have changed places, so that the alloy's local preference for either domain cancels. One wall was then put at four places, 2.7 Å apart, which climbing elastic bands join, with the wall held flat, so that all the rows of atoms in one plane reverse together. A wall that moves row by row meets lower barriers. The learned potential PET-MAD proposed starts and steps. It relaxed 6 shaken copies of each single domain, 11 of each place of the wall and several starting paths for each band, and DFT tried the lowest. A copy of a single domain in which a row had reversed wasn't counted, though in a rich alloy one can be lower. The values in r²SCAN, PBEsol, LDA and HSE06 are single points on the main method's structures, stretched as each one's lattice of the pure host is, which tend to agree better than separate relaxations would. In a rich alloy the pure host's stretch leaves the other methods under stress. The DFT code's energies are on a shifted 2×2×1 k-mesh, at a cutoff of 540 eV (510 in HSE06). Its search for lower electronic states was on for each of those points, which were closed shells, without spin.", "numerical_checks": "One arrangement in a small cell is only a sample. Along one series of AlScN the wall's energy strayed from a smooth trend by up to about 20%. Barriers hold only for the cell that is named, since in AlN eight lone defects' effects on one changed by 100% of their mean size, on average, in a cell of twice the area.", "series": ["The 180° wall on (10-10), the zigzag inversion boundary IDB*, in AlN alloyed with Sc and B in the ratio 1:1, in arrangement 1, changing the share of its Al that is replaced", "The 180° wall on (10-10), the zigzag inversion boundary IDB*, in AlN with about 8% of its Al replaced, in arrangement 1, changing the guests"], "lab_check": "No measured barrier or binding energy was found, nor any directly measured wall energy, so those are unchecked. The main method met five of six marks on walls' structure and gap, which were set beforehand. At GaN's (10-10) wall one domain's Ga layers lie 7.5 pm along c from the other's N layers, against a measured 8 ± 1 (7% less), and the wall expands by 4.7 pm, against 0 ± 4, which is the miss (1.7% of the planes' spacing; Labat et al., doi:10.1021/acsnano.5b03857). That plane is lower than (11-20), as is seen. The gap there is unchanged within 0.4%, where luminescence suggests a fall of 0.55% (arXiv:1607.04036). That met its mark only barely, so small changes of a gap shouldn't be trusted. In GaN with 31% Sc, the steps between facing columns are 2% larger for the metals, and 15% smaller for N, than those imaged in a film that its authors modelled at that share (arXiv:2312.08645).", "wall_energy_mJ_per_m2": {"r²SCAN+rVV10": 242, "r²SCAN": 230, "PBEsol": 237, "LDA": 249, "HSE06": 232}, "mean_barrier_of_the_three_steps_in_both_directions_mJ_per_m2": {"r²SCAN+rVV10": 522, "r²SCAN": 521, "PBEsol": 478, "LDA": 504, "HSE06": 516}, "agreement": "The methods agree on the sign of the wall's energy, and span 8% of the largest value. The methods agree on the sign of the mean barrier to one step of the wall, and span 8% of the largest value.", "frame": "The wall lies in the xy plane, with the domain A above it and B below, and a step moves it upwards, so that B grows. From the non-polar parent, A's cations are shifted against its anions towards +x, and B's towards −x, and at a 90° wall both towards +z as well. A row is a line of atoms along x.", "steps": [{"band": 1, "cations_in_the_rows_that_reverse": {"Al": 12}, "barrier_upwards_and_downwards_eV": {"r²SCAN+rVV10": [3.009, 3.116], "r²SCAN": [3.012, 3.118], "PBEsol": [2.774, 2.872], "LDA": [2.877, 2.978], "HSE06": [2.971, 3.074]}}, {"band": 2, "cations_in_the_rows_that_reverse": {"Al": 11, "B": 1}, "barrier_upwards_and_downwards_eV": {"r²SCAN+rVV10": [2.843, 2.8], "r²SCAN": [2.831, 2.796], "PBEsol": [2.642, 2.596], "LDA": [2.75, 2.696], "HSE06": [2.808, 2.769]}}, {"band": 3, "cations_in_the_rows_that_reverse": {"Al": 11, "Sc": 1}, "barrier_upwards_and_downwards_eV": {"r²SCAN+rVV10": [3.026, 3.233], "r²SCAN": [3.039, 3.231], "PBEsol": [2.751, 2.957], "LDA": [2.845, 3.07], "HSE06": [2.99, 3.19]}}], "in_r²SCAN+rVV10": {"lattice_Å": {"a": 3.102, "c": 4.951}, "shift_between_the_domains_as_a_share_of_the_pure_host's": 0.989, "wall's_area_in_the_cell_Å2": 92.1, "pure_host's_wall_energy_mJ_per_m2": 257, "bonds_and_charges": {"about": "An ion's neighbours are the counter-ions within 1.27 times the mean of its three shortest bonds.", "in_a_single_domain": {"Al": {"ions_by_number_of_neighbours": {"4": 100}, "shortest_mean_longest_bond_Å": [1.849, 1.89, 1.955], "least_and_most_Bader_charge": [2.49, 2.5]}, "N": {"least_and_most_Bader_charge": [-2.51, -2.27]}, "Sc": {"ions_by_number_of_neighbours": {"4": 4}, "shortest_mean_longest_bond_Å": [2.025, 2.045, 2.082], "least_and_most_Bader_charge": [1.88, 1.88]}, "B": {"ions_by_number_of_neighbours": {"4": 4}, "shortest_mean_longest_bond_Å": [1.626, 1.673, 1.727], "least_and_most_Bader_charge": [2.17, 2.19]}}, "within_2.9_Å_of_the_walls": {"Al": {"ions_by_number_of_neighbours": {"4": 45}, "shortest_mean_longest_bond_Å": [1.833, 1.884, 1.984], "least_and_most_Bader_charge": [2.49, 2.51]}, "N": {"least_and_most_Bader_charge": [-2.51, -2.34]}, "Sc": {"ions_by_number_of_neighbours": {"4": 1}, "shortest_mean_longest_bond_Å": [2.017, 2.049, 2.125], "least_and_most_Bader_charge": [1.88, 1.88]}, "B": {"ions_by_number_of_neighbours": {"4": 2}, "shortest_mean_longest_bond_Å": [1.623, 1.666, 1.705], "least_and_most_Bader_charge": [2.18, 2.2]}}}}, "gap_on_the_k-mesh,_which_misses_Γ,_in_a_single_domain_and_with_the_walls_eV": {"r²SCAN+rVV10": [5.11, 5.02], "HSE06": [6.05, 5.95]}, "structure_in_r²SCAN+rVV10": {"about": "The atoms within 2.9 Å of the plane where the domains were joined, in Å.", "cell": [[9.901, 0.0, 0.0], [0.0, 9.306, 0.0], [-0.014, 1.553, 24.237]], "atoms": ["Al -0.342 6.210 -1.754", "N 2.709 6.210 -1.772", "Al -0.333 0.000 -1.761", "N 2.718 0.015 -1.864", "Al -0.344 3.087 -1.772", "N 2.714 3.074 -1.813", "Al 4.594 6.170 -1.757", "N 7.676 6.208 -1.767", "Al 4.596 0.030 -1.797", "N 7.680 0.001 -1.781", "Al 4.597 3.097 -1.802", "N 7.665 3.089 -1.810", "Al 2.185 7.801 -0.906", "N 0.268 7.757 -0.897", "Al 2.179 1.515 -0.901", "N 0.263 1.550 -0.894", "Al 2.136 4.635 -0.935", "N 0.222 4.644 -0.919", "Al 7.063 7.759 -0.922", "N 5.144 7.763 -0.945", "Al 7.060 1.554 -0.930", "N 5.146 1.560 -0.916", "Al 7.088 4.637 -0.929", "N 5.169 4.627 -0.902", "Al 0.368 7.793 0.975", "N 2.308 7.936 1.025", "Al 0.363 1.511 0.976", "N 2.304 1.371 1.027", "Al 0.317 4.642 0.953", "N 2.238 4.637 0.947", "Al 5.188 7.775 0.942", "N 7.123 7.765 0.956", "Al 5.201 1.538 0.948", "N 7.133 1.555 0.931", "Al 5.271 4.636 0.963", "N 7.197 4.630 0.940", "B 2.853 9.311 1.794", "N -0.295 9.304 1.813", "Al 2.809 3.050 1.822", "N -0.249 3.076 1.812", "Al 2.807 6.239 1.799", "N -0.240 6.219 1.802", "Al 7.737 9.327 1.770", "N 4.475 9.311 1.790", "Al 7.755 3.076 1.817", "N 4.686 3.091 1.832", "Al 7.757 6.198 1.779", "N 4.676 6.199 1.795"]}, "run_times": ["r²SCAN+rVV10 relaxation of the unit cell, with starts or steps proposed by the learned potential PET-MAD, and its Berry phases (4 atoms): 26 s on 8 vCPUs (AMD EPYC).", "r²SCAN+rVV10 relaxations and elastic bands of a clean wall in the DFT code, with starts or steps proposed by the learned potential PET-MAD (36 atoms): 259 s on 8 vCPUs (AMD EPYC).", "r²SCAN+rVV10 single points, with a search for lower electronic states (36 atoms): 39 s on 8 vCPUs (AMD EPYC).", "r²SCAN+rVV10 relaxations of the alloy's two single domains, in the DFT code, with starts or steps proposed by the learned potential PET-MAD (216 atoms): 251 s on 16 vCPUs (AMD EPYC).", "r²SCAN+rVV10 relaxations of the alloy with the wall at one place, in the DFT code, with starts or steps proposed by the learned potential PET-MAD, 5 runs (216 atoms): 152 to 231 s each on 16 vCPUs (AMD EPYC).", "r²SCAN+rVV10 elastic bands of one step of the wall, in the DFT code, with starts or steps proposed by the learned potential PET-MAD, 3 runs (216 atoms): 1,083 to 1,352 s each on 16 vCPUs (AMD EPYC).", "r²SCAN+rVV10 single points, with a search for lower electronic states (216 atoms): 1,003 s on 16 vCPUs (AMD EPYC).", "r²SCAN relaxation of the unit cell, with starts or steps proposed by the learned potential PET-MAD, and its Berry phases (4 atoms): 22 s on 8 vCPUs (AMD EPYC).", "r²SCAN single points, with a search for lower electronic states (216 atoms): 990 s on 16 vCPUs (AMD EPYC).", "PBEsol relaxation of the unit cell, with starts or steps proposed by the learned potential PET-MAD, and its Berry phases (4 atoms): 20 s on 8 vCPUs (AMD EPYC).", "PBEsol single points, with a search for lower electronic states (216 atoms): 242 s on 16 vCPUs (AMD EPYC).", "LDA relaxation of the unit cell, with starts or steps proposed by the learned potential PET-MAD, and its Berry phases (4 atoms): 17 s on 8 vCPUs (AMD EPYC).", "LDA single points, with a search for lower electronic states (216 atoms): 242 s on 16 vCPUs (AMD EPYC).", "HSE06 relaxation of the unit cell, with starts or steps proposed by the learned potential PET-MAD (4 atoms): 19 s on 8 vCPUs (AMD EPYC).", "HSE06 single points, with a search for lower electronic states (216 atoms): 106 s on one H200."]}